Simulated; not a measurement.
{"formula": "CaAu6In5", "space_group": "C2/m", "property": "electric field gradients and quadrupole couplings", "method": {"name": "r²SCAN", "program": "dft", "known_error": "These runs use's own PAW data, which differ from the ground state's."}, "notes": ["The gradients are for atoms at rest. Vzz is the tensor's principal value of largest size. A coupling is the size of eQVzz/h, for the isotope's tabulated quadrupole moment Q (Stone, IAEA, INDC(NDS)-0833, 2021). A site's number counts its element's sites in the structure's order.", "Spin–orbit coupling is left out, which can move the gradients at and beside Au and In. In our tests it moved some heavy elements' by next to nothing, and Bi's in Bi₂Se₃ by over half."], "caution": "Some of these results are doubtful; see the notes after them.", "values": {"sites": {"Ca": {"Vzz_1e21_V_per_m2": 1.73, "asymmetry": 0.65, "isotope": "43Ca", "quadrupole_coupling_size_MHz": 1.7, "highest_NQR_line_MHz": 0.349}, "Au1": {"Vzz_1e21_V_per_m2": -10.3, "asymmetry": 0.57, "Vzz_axis": "towards a neighbouring In", "isotope": "197Au", "quadrupole_coupling_size_MHz": 136, "highest_NQR_line_MHz": 71.8}, "Au2": {"Vzz_1e21_V_per_m2": 8.22, "asymmetry": 0.85, "Vzz_axis": "at 52° to its shortest bond (to In)", "isotope": "197Au", "quadrupole_coupling_size_MHz": 109, "highest_NQR_line_MHz": 60.6}, "Au3": {"Vzz_1e21_V_per_m2": -13.7, "asymmetry": 0.69, "Vzz_axis": "along a (towards a neighbouring In)", "isotope": "197Au", "quadrupole_coupling_size_MHz": 181, "highest_NQR_line_MHz": 97.6}, "In1": {"Vzz_1e21_V_per_m2": 12.7, "asymmetry": 0.91, "isotope": "115In", "quadrupole_coupling_size_MHz": 237, "highest_NQR_line_MHz": 36.7}, "In2": {"Vzz_1e21_V_per_m2": -8.18, "asymmetry": 0.16, "isotope": "115In", "quadrupole_coupling_size_MHz": 153, "highest_NQR_line_MHz": 25.4}, "In3": {"Vzz_1e21_V_per_m2": 5.69, "asymmetry": 0.94, "isotope": "115In", "quadrupole_coupling_size_MHz": 106, "highest_NQR_line_MHz": 16.3}}}, "structure": {"cell": {"a": 17.457, "b": 4.257, "c": 7.595, "beta": 107.92}, "sites": [["Ca", "2a", 0, 0, 0], ["Au", "4i", 0.1599, 0, 0.516], ["Au", "4i", 0.1919, 0, 0.0224], ["Au", "4i", 0.4667, 0, 0.7035], ["In", "2c", 0, 0, 0.5], ["In", "4i", 0.3156, 0, 0.7388], ["In", "4i", 0.3648, 0, 0.2341]], "relaxed_in": "r²SCAN", "starting_structure": "a calculated one from the Alexandria database"}, "ground_state": {"method": "r²SCAN", "program": "dft", "energy_above_hull_meV_per_atom": 81, "magnetic_order": "none"}, "notes_on_the_results": {"notes": ["At Au2, a coarser mesh of k-points changes the gradient by 9%.", "At Au3, a coarser mesh of k-points changes the gradient by 5%.", "By Löwdin's projections in the DFT code, Au1's d orbitals hold 9.67 electrons, and dxy + dx²−y² − (dxz + dyz)/2 − dz² is +0.03, with z along the axis of Vzz; Au2's d orbitals hold 9.68 electrons, and dxy + dx²−y² − (dxz + dyz)/2 − dz² is 0.00, with z along the axis of Vzz; Au3's d orbitals hold 9.67 electrons, and dxy + dx²−y² − (dxz + dyz)/2 − dz² is +0.05, with z along the axis of Vzz. These counts move charge from anions to cations, so they compare only between sites with like neighbours, and to about 0.03 electron. A positive imbalance makes Vzz more positive, but uneven p orbitals, which aren't counted, often outweigh it.", "The gradient at Au1, Au2 and Au3 is less sure than the known error says. Those of linear gold(I) were 11 to 38% too small, and those of square-planar gold(III) up to 1.9 mm/s off, most of all where the measured one is near zero.", "At Ca, In1, In2 and In3, a coarser mesh of k-points may change the gradient by up to a quarter, or by 0.04 × 10²¹ V/m² where it is small.", "Where the asymmetry is near 1, Vzz's sign and axis say little.", "The remaining notes are on the crystal's structure and ground state.", "The crystal's relaxation began in space group P-1 with 12 atoms in the primitive cell, and ended within 0.03 Å of the higher symmetry of space group C2/m."]}, "run_times": {"this_property": ["r²SCAN single point with electric field gradients (12 atoms, 784 k-points): 88 s on 16 vCPUs (Intel Xeon).", "r²SCAN single point with electric field gradients on a coarser k-mesh as a check (12 atoms, 360 k-points): 50 s on 16 vCPUs (Intel Xeon).", "r²SCAN single point (12 atoms, 360 k-points): 65 s on 16 vCPUs (Intel Xeon).", "Together these used 54 vCPU-minutes."]}}